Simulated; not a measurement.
{"formula": "Ba2ThIrO6", "space_group": "Fm-3m", "property": "relaxed structure and formation energy", "method": {"name": "r²SCAN", "program": "Our DFT code, and our DFT code for spin–orbit coupling, in r²SCAN's locally collinear form", "known_error": "On oxides and halides in our tests, it missed measured formation enthalpies by 0.07 eV per atom and volumes by 1% on average. Its competing phases and elements may have used any of our builds. Put on one zero, their energies agreed within 0.13 meV per atom in nine of ten, but about one magnetic run in fifty ended in another state."}, "notes": ["A learned potential took the relaxation's first steps, and DFT finished it. No distortion of lower symmetry was looked for, except any that an order of spins or orbitals brings, so the crystal may be unstable against one.", "The hull is built from a list of measured and predicted phases of these elements, in the same method. Most of those were relaxed by a learned potential and then loosely by DFT, which in a few left the potential's cell as it was.", "In our tests the cohesive energies of 22 transition metals missed by 0.4 eV per atom on average, and a compound carries its elements' errors in proportion.", "In our tests the cohesive energies of Th to Cm missed by up to 1 eV per atom.", "The states at the Fermi level are averaged over about 0.1 eV.", "The formation energy is relative to bcc Ba, fcc Th, fcc Ir and O₂ molecules.", "Our list of phases has no other structure of this formula, so none was compared.", "Thorium has no stable isotope, so this crystal is radioactive.", "Without a U, r²SCAN can turn an insulating oxide or halide with moments into a metal.", "The magnetic orders were compared without spin–orbit coupling, which is strong on Ir, and can change which is lowest.", "r²SCAN can give a metal moments that are too large, or that the real one lacks, and can choose the wrong order."], "caution": "Some of these results are doubtful; see the notes after them.", "values": {"formation_energy_eV_per_atom": -2.733, "energy_above_hull_meV_per_atom": 23, "cohesive_energy_eV_per_atom": 6.15, "band_gap_eV": 0.0, "states_at_fermi_level_per_eV_per_atom": 0.41, "unenhanced_sommerfeld_coefficient_mJ_per_K2_per_mol_of_atoms": 0.98, "density_g_per_cm3": 8.47, "volume_Å3_per_atom": 15.58, "magnetic_order": "ferromagnetic", "kind_of_order_is_decided_in_this_method": true, "net_moment_μB_per_formula_unit": 1.0, "formation_energy_with_spin_orbit_eV_per_atom": -2.76, "band_gap_with_spin_orbit_eV": 0.0, "states_at_fermi_level_with_spin_orbit_per_eV_per_atom": 0.1, "dimensions_of_bonding": 3, "is_polar": false, "nearest_neighbours_Å": {"Ir–O": 2.0, "Th–O": 2.27, "Ba–O": 3.02}, "neighbours": {"Ba": "12 O at 3.02 Å [BaO₁₂ cuboctahedron]", "Th": "6 O at 2.27 Å [ThO₆ octahedron]", "Ir": "6 O at 2.00 Å [IrO₆ octahedron]", "O": "1 Ir at 2.00 Å, 1 Th at 2.27 Å and 4 Ba at 3.02 Å"}, "shortest_distances_of_other_pairs_Å": {"Ba–Th": 3.7, "Ba–Ir": 3.7}, "lowest_mixture_of_other_formulas": [{"formula": "Ba5Ir2O9", "space_group": "P321", "share_of_atoms": 0.457, "formation_energy_eV_per_atom": -2.23, "structure_is_by_analogy": true}, {"formula": "ThO2", "space_group": "Fm-3m", "share_of_atoms": 0.3, "formation_energy_eV_per_atom": -4.194, "structure_is_from": "the Materials Project"}, {"formula": "Ba4Ir3O10", "space_group": "Cmce", "share_of_atoms": 0.243, "formation_energy_eV_per_atom": -1.971, "structure_is_from": "the Materials Project"}], "energy_above_that_mixture_meV_per_atom": 23}, "structure": {"cell": {"a": 8.541}, "sites": [["Ba", "8c", 0.25, 0.25, 0.25], ["Th", "4a", 0, 0, 0], ["Ir", "4b", 0.5, 0.5, 0.5], ["O", "24e", 0.2654, 0, 0]], "relaxed_in": "r²SCAN", "before_relaxation": {"source": "a calculated one from the Alexandria database", "space_group": "Fm-3m", "cell": {"a": 8.613}, "sites": [["Ba", "8c", 0.25, 0.25, 0.25], ["Th", "4a", 0, 0, 0], ["Ir", "4b", 0.5, 0.5, 0.5], ["O", "24e", 0.2644, 0, 0]]}}, "notes_on_the_results": {"notes": ["The values with spin–orbit coupling rest on a further run, with no atom moved and the spins started along c. All the others leave it out. In our tests on ThN and ThTe, the coupling raised the formation energy by 0.01 eV per atom in our DFT code, but by 0.06 and 0.03 in VASP. The states vary steeply with energy near the Fermi level, so their average can be far from the density at that level itself.", "Through its 12 O, Ba shares faces with 6 Ba, 4 Th and 4 Ir, and corners with 12 Ba. Through its 6 O, Th shares faces with 8 Ba, and corners with 6 Ir. Through its 6 O, Ir shares faces with 8 Ba, and corners with 6 Th.", "The Ir ions lie on a symmetry axis and, by a rough count from the net moment, may have their d level partly filled. Uniform strains that split it led to no clearly lower state, but no run started from a Jahn–Teller distortion that alternates from ion to ion. So r²SCAN could have missed a gap that needs such a distortion, or an order of the orbitals or charges.", "Spin–orbit coupling takes its largest spin moment from 0.48 to 0.12 μB.", "With spin–orbit coupling, Ir's spin density can point many ways within each atom, and r²SCAN has no unique form for that. The run with it takes the locally collinear form, which follows the spin's direction at each point. The gap and Ir's spin can depend strongly on that choice, and on the code. The projected form, which is our DFT code's default and takes only the spin along one axis, tends to give narrower gaps, and the multicollinear form wider ones. None is known to be the most accurate. We haven't tested this form's energies or densities of states against another code."]}, "run_times": {"relaxation_and_ground_state": ["The learned potential PET-MAD, first guess at the structure, which DFT may not use (10 atoms): 12 s on 4 vCPUs (Intel Xeon).", "Our DFT code, r²SCAN single point, 11 runs (10 atoms): from 8 s (6×6×6 k-mesh, light settings) to 31 s (8×8×8 k-mesh, spin-polarised) on 4 vCPUs (Intel Xeon), summing to 2.5 min.", "Our DFT code, r²SCAN single point, 4 runs (spin-polarised): from 13 s (20 atoms, 108 k-points, light settings) to 37 s (40 atoms, 128 k-points) on 16 vCPUs, summing to 97 s.", "Our DFT code, r²SCAN relaxation, 3 runs (spin-polarised): from 11 s (10 atoms, 6×6×6 k-mesh, 5 steps) to 22 s (10 atoms, 6×6×6 k-mesh, 6 steps) on 16 vCPUs, summing to 54 s.", "Our DFT code, r²SCAN single point (20 atoms, 108 k-points, spin-polarised, light settings): 77 s on 4 vCPUs (Intel Xeon).", "Our DFT code, r²SCAN single point with band energies (10 atoms, 8×8×8 k-mesh, bands at 68 k-points, spin-polarised): 10 s on 16 vCPUs (Intel Xeon).", "Our DFT code, r²SCAN single point with band energies (10 atoms, 8×8×8 k-mesh, bands at 12 k-points, spin-polarised): 25 s on 4 vCPUs (Intel Xeon).", "Our DFT code, r²SCAN single point (10 atoms, 5×5×5 k-mesh, with the density of states on a finer mesh, spin-polarised): 28 s on 4 vCPUs (Intel Xeon).", "Our DFT code, r²SCAN+SOC single point (10 atoms, 5×5×5 k-mesh, with the density of states on a finer mesh): 6.0 min on 4 vCPUs (Intel Xeon).", "Together these used 86 vCPU-minutes."]}}